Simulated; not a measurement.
{"material": "NiAl(110) on B-ended HfB₂(0001) (aluminium diboride structure)", "family": "metal films on borides", "design": {"metal": "NiAl(110)", "substrate": "HfB2(0001):B"}, "interface": "NiAl(110) on B-ended HfB₂(0001) (aluminium diboride structure)", "metal_structure": "caesium chloride", "model": "A clean film on a clean face, at 0 K. It is strained to a common cell with at least six of its atoms to a layer, and never to a smaller one or a multiple of that, even where the two lattices match, so it usually meets the face at many different sites. The work of adhesion is the work to part them, or twice the metal's surface energy if that is less. The contact angle follows from it by the Young–Dupré equation.", "method": "r²SCAN+rVV10 with PAW at 450 eV, in the DFT code. The learned potential PET-MAD searched for the face's reconstruction and the film's placing, and DFT relaxed the lowest that it found, with the ceramic's lower half held and the film's outer layers rigid. There is no dipole correction. Each material's crystal and surface energy, and an insulator's band edges, were calculated once beforehand, and aren't among this design's timed runs.", "check_against_measurements": {"summary": "The work of adhesion was compared with published wetting, mostly read at second hand (Samsonov 1973, Passerone 2006 and 2007, and others). Nearly all is of liquid drops, whose works were divided by 0.78, the median ratio of the liquids' measured tensions to the calculated surface energies. On 18 pairs, changes were 1.21 J/m² off, against 1.36 for predicting none. All 18 were calculated to wet fully, though 13 were measured at over 90°, perhaps on oxidised faces. Each value is then twice the metal's surface energy, whatever the substrate. With one disputed pair, Cu on TiB₂, the method is no better than predicting no change. The height is unchecked. Those pairs are all on TiB₂, ZrB₂ and HfB₂, so the other borides are unchecked, as are films of Sb, Bi and compounds.", "properties": {"work of adhesion": {"bar": "missed, with an error in a change of 1.21 J/m² where at most 0.45 was allowed, and 55% of signs right where 80% were needed", "least_change_taken_as_resolved": "1.3 J/m²"}}}, "warnings": ["The film is perfectly ordered, and none of its elements is let gather at a face. Its contact angle is only formal."], "work_of_adhesion_J_per_m2": 3.97, "work_to_part_J_per_m2": 3.97, "work_to_part_before_sides_relax_J_per_m2": 4.28, "work_to_part_by_PET_MAD_J_per_m2": 3.0, "given_back_as_sides_relax_J_per_m2": {"film": 0.11, "ceramic": 0.21}, "contact_angle_degrees": 10, "metal_surface_energy_J_per_m2": 2.0, "ceramic_surface_energy_mean_of_both_faces_J_per_m2": 4.41, "first_layer_above_highest_ceramic_atom_angstrom": 1.87, "first_layer_to_nearest_ceramic_atom": {"Al–Hf": {"least_angstrom": 3.36, "mean_angstrom": 3.72, "film_atoms": 6, "film_atoms_near_the_least": 3, "near_means_within_angstrom": 0.35}, "Al–B": {"least_angstrom": 2.23, "mean_angstrom": 2.29, "film_atoms": 6, "film_atoms_near_the_least": 6, "near_means_within_angstrom": 0.35}, "Ni–Hf": {"least_angstrom": 3.92, "mean_angstrom": 4.0, "film_atoms": 6, "film_atoms_near_the_least": 6, "near_means_within_angstrom": 0.35}, "Ni–B": {"least_angstrom": 2.04, "mean_angstrom": 2.09, "film_atoms": 6, "film_atoms_near_the_least": 6, "near_means_within_angstrom": 0.35}}, "in_the_top_angstrom_of_a_cell_of_the_bare_face": "2 B", "area_angstrom2": 68.0, "film_principal_strains": [0.0336, -0.0506], "angle_as_laid_between_film_shortest_in_plane_bond_and_face_shortest_repeat_degrees": 27.0, "k_mesh": [5, 2, 1], "crystals": ["NiAl is indexed in Pm-3m, with a = 2.857 Å, as DFT relaxed it. It started from the Crystallography Open Database's entry 9008802, which PET-MAD relaxed first."], "structure_relaxed_by_PET_MAD": {"cell_angstrom": [[0.0, 5.425, 0.0], [-12.529, 0.0, 0.0], [0.0, 0.0, 27.673]], "elements": ["Hf", "Hf", "Hf", "Hf", "Hf", "Hf", "Hf", "Hf", "B", "B", "B", "B", "B", "B", "B", "B", "B", "B", "B", "B", "B", "B", "B", "B", "Hf", "Hf", "Hf", "Hf", "Hf", "Hf", "Hf", "Hf", "B", "B", "B", "B", "B", "B", "B", "B", "B", "B", "B", "B", "B", "B", "B", "B", "Hf", "Hf", "Hf", "Hf", "Hf", "Hf", "Hf", "Hf", "B", "B", "B", "B", "B", "B", "B", "B", "B", "B", "B", "B", "B", "B", "B", "B", "Al", "Al", "Al", "Al", "Al", "Al", "Ni", "Ni", "Ni", "Ni", "Ni", "Ni", "Al", "Al", "Al", "Al", "Al", "Al", "Ni", "Ni", "Ni", "Ni", "Ni", "Ni", "Al", "Al", "Al", "Al", "Al", "Al", "Ni", "Ni", "Ni", "Ni", "Ni", "Ni", "Al", "Al", "Al", "Al", "Al", "Al", "Ni", "Ni", "Ni", "Ni", "Ni", "Ni"], "positions_angstrom": [[-9.397, 0.0, 5.5], [-10.963, 2.713, 5.5], [-6.264, 0.0, 5.5], [-7.831, 2.713, 5.5], [-3.132, 0.0, 5.5], [-4.698, 2.713, 5.5], [-12.529, 0.0, 5.5], [-1.566, 2.713, 5.5], [-9.396, 1.808, 7.176], [-10.962, 4.521, 7.176], [-6.264, 1.808, 7.176], [-7.83, 4.521, 7.176], [-3.132, 1.808, 7.176], [-4.698, 4.521, 7.176], [-12.529, 1.808, 7.176], [-1.566, 4.521, 7.176], [-7.831, 0.905, 7.176], [-9.398, 3.617, 7.176], [-4.699, 0.905, 7.176], [-6.265, 3.617, 7.176], [-1.567, 0.905, 7.176], [-3.133, 3.617, 7.176], [-10.964, 0.905, 7.176], [-0.0, 3.617, 7.176], [-9.397, 0.0, 8.914], [-10.963, 2.713, 8.914], [-6.265, 0.0, 8.914], [-7.831, 2.713, 8.914], [-3.132, 0.0, 8.914], [-4.698, 2.713, 8.914], [0.0, 0.0, 8.914], [-1.566, 2.713, 8.914], [-9.393, 1.807, 10.657], [-10.962, 4.524, 10.658], [-6.263, 1.809, 10.66], [-7.83, 4.517, 10.657], [-3.131, 1.809, 10.659], [-4.697, 4.521, 10.658], [-0.001, 1.807, 10.657], [-1.564, 4.517, 10.656], [-7.83, 0.908, 10.656], [-9.393, 3.618, 10.657], [-4.697, 0.904, 10.657], [-6.263, 3.616, 10.659], [-1.564, 0.908, 10.656], [-3.131, 3.616, 10.659], [-10.961, 0.901, 10.657], [-0.001, 3.618, 10.657], [-9.381, 0.002, 12.4], [-10.96, 2.714, 12.366], [-6.276, 0.003, 12.371], [-7.826, 2.715, 12.394], [-3.115, 0.003, 12.371], [-4.696, 2.715, 12.41], [-0.012, 0.003, 12.401], [-1.567, 2.715, 12.395], [-9.446, 1.801, 14.134], [-10.96, 4.532, 14.013], [-6.244, 1.799, 14.116], [-7.814, 4.496, 14.192], [-3.148, 1.798, 14.119], [-4.696, 4.546, 14.04], [-12.474, 1.801, 14.131], [-1.577, 4.497, 14.192], [-7.809, 0.931, 14.191], [-9.448, 3.628, 14.132], [-4.695, 0.883, 14.033], [-6.246, 3.627, 14.119], [-1.58, 0.931, 14.19], [-3.144, 3.629, 14.122], [-10.959, 0.893, 14.021], [0.058, 3.627, 14.128], [-13.015, 5.438, 15.969], [-8.89, 5.438, 15.977], [-17.216, 5.438, 16.09], [-13.088, 8.151, 16.078], [-8.82, 8.15, 16.079], [-17.219, 8.15, 15.756], [-15.122, 6.807, 16.122], [-10.952, 6.78, 16.025], [-6.786, 6.806, 16.12], [-15.12, 4.068, 16.123], [-10.952, 4.098, 16.023], [-6.785, 4.068, 16.12], [-15.145, 5.438, 18.124], [-10.956, 5.438, 18.087], [-6.767, 5.438, 18.123], [-15.128, 8.15, 18.132], [-10.956, 8.151, 18.09], [-6.783, 8.15, 18.131], [-13.041, 6.781, 18.064], [-8.872, 6.782, 18.066], [-17.221, 6.831, 18.005], [-13.042, 4.094, 18.065], [-8.871, 4.093, 18.067], [-17.221, 4.044, 18.004], [-13.045, 5.437, 20.152], [-8.869, 5.437, 20.152], [-17.222, 5.437, 20.152], [-13.045, 8.15, 20.152], [-8.869, 8.15, 20.152], [-17.222, 8.15, 20.152], [-15.133, 6.793, 20.152], [-10.957, 6.793, 20.152], [-6.78, 6.793, 20.152], [-15.133, 4.08, 20.152], [-10.957, 4.08, 20.152], [-6.78, 4.08, 20.152], [-15.133, 5.437, 22.173], [-10.957, 5.437, 22.173], [-6.78, 5.437, 22.173], [-15.133, 8.15, 22.173], [-10.957, 8.15, 22.173], [-6.78, 8.15, 22.173], [-13.045, 6.793, 22.173], [-8.869, 6.793, 22.173], [-17.222, 6.793, 22.173], [-13.045, 4.08, 22.173], [-8.869, 4.08, 22.173], [-17.222, 4.08, 22.173]]}, "structure_relaxed_by_DFT": {"cell_angstrom": [[0.0, 5.425, 0.0], [-12.529, 0.0, 0.0], [0.0, 0.0, 27.673]], "elements": ["Hf", "Hf", "Hf", "Hf", "Hf", "Hf", "Hf", "Hf", "B", "B", "B", "B", "B", "B", "B", "B", "B", "B", "B", "B", "B", "B", "B", "B", "Hf", "Hf", "Hf", "Hf", "Hf", "Hf", "Hf", "Hf", "B", "B", "B", "B", "B", "B", "B", "B", "B", "B", "B", "B", "B", "B", "B", "B", "Hf", "Hf", "Hf", "Hf", "Hf", "Hf", "Hf", "Hf", "B", "B", "B", "B", "B", "B", "B", "B", "B", "B", "B", "B", "B", "B", "B", "B", "Al", "Al", "Al", "Al", "Al", "Al", "Ni", "Ni", "Ni", "Ni", "Ni", "Ni", "Al", "Al", "Al", "Al", "Al", "Al", "Ni", "Ni", "Ni", "Ni", "Ni", "Ni", "Al", "Al", "Al", "Al", "Al", "Al", "Ni", "Ni", "Ni", "Ni", "Ni", "Ni", "Al", "Al", "Al", "Al", "Al", "Al", "Ni", "Ni", "Ni", "Ni", "Ni", "Ni"], "positions_angstrom": [[-9.397, 0.0, 5.5], [-10.963, 2.713, 5.5], [-6.264, 0.0, 5.5], [-7.831, 2.713, 5.5], [-3.132, 0.0, 5.5], [-4.698, 2.713, 5.5], [-12.529, 0.0, 5.5], [-1.566, 2.713, 5.5], [-9.396, 1.808, 7.176], [-10.962, 4.521, 7.176], [-6.264, 1.808, 7.176], [-7.83, 4.521, 7.176], [-3.132, 1.808, 7.176], [-4.698, 4.521, 7.176], [-12.529, 1.808, 7.176], [-1.566, 4.521, 7.176], [-7.831, 0.905, 7.176], [-9.398, 3.617, 7.176], [-4.699, 0.905, 7.176], [-6.265, 3.617, 7.176], [-1.567, 0.905, 7.176], [-3.133, 3.617, 7.176], [-10.964, 0.905, 7.176], [-0.0, 3.617, 7.176], [-9.397, 0.0, 8.914], [-10.963, 2.713, 8.914], [-6.265, 0.0, 8.914], [-7.831, 2.713, 8.914], [-3.132, 0.0, 8.914], [-4.698, 2.713, 8.914], [0.0, 0.0, 8.914], [-1.566, 2.713, 8.914], [-9.394, 1.808, 10.643], [-10.963, 4.524, 10.644], [-6.266, 1.811, 10.644], [-7.831, 4.521, 10.641], [-3.131, 1.811, 10.644], [-4.698, 4.52, 10.638], [-0.003, 1.808, 10.642], [-1.566, 4.521, 10.641], [-7.831, 0.906, 10.641], [-9.394, 3.619, 10.643], [-4.698, 0.907, 10.638], [-6.266, 3.616, 10.645], [-1.566, 0.906, 10.641], [-3.131, 3.616, 10.644], [-10.963, 0.903, 10.644], [-0.003, 3.619, 10.642], [-9.38, 0.001, 12.38], [-10.963, 2.714, 12.333], [-6.27, 0.001, 12.34], [-7.836, 2.714, 12.375], [-3.126, 0.001, 12.34], [-4.698, 2.714, 12.389], [-0.017, 0.001, 12.38], [-1.561, 2.714, 12.373], [-9.441, 1.801, 14.112], [-10.963, 4.534, 14.018], [-6.256, 1.798, 14.106], [-7.801, 4.504, 14.151], [-3.137, 1.798, 14.104], [-4.697, 4.543, 14.02], [-12.485, 1.801, 14.11], [-1.594, 4.503, 14.15], [-7.801, 0.926, 14.151], [-9.441, 3.629, 14.11], [-4.697, 0.886, 14.019], [-6.257, 3.632, 14.107], [-1.594, 0.926, 14.15], [-3.138, 3.631, 14.105], [-10.963, 0.897, 14.017], [0.044, 3.628, 14.109], [-13.036, 5.432, 15.95], [-8.882, 5.431, 15.953], [-17.225, 5.432, 16.064], [-13.058, 8.144, 16.083], [-8.86, 8.144, 16.083], [-17.225, 8.144, 15.746], [-15.107, 6.806, 16.1], [-10.958, 6.766, 16.004], [-6.814, 6.807, 16.102], [-15.106, 4.056, 16.101], [-10.958, 4.096, 16.005], [-6.815, 4.055, 16.102], [-15.16, 5.432, 18.093], [-10.958, 5.433, 18.063], [-6.755, 5.432, 18.093], [-15.126, 8.145, 18.107], [-10.958, 8.145, 18.065], [-6.789, 8.145, 18.108], [-13.051, 6.768, 18.048], [-8.864, 6.768, 18.05], [-17.222, 6.835, 17.979], [-13.051, 4.098, 18.048], [-8.864, 4.097, 18.049], [-17.222, 4.03, 17.98], [-13.044, 5.434, 20.125], [-8.867, 5.434, 20.125], [-17.22, 5.434, 20.125], [-13.044, 8.146, 20.125], [-8.867, 8.146, 20.125], [-17.22, 8.146, 20.125], [-15.132, 6.79, 20.125], [-10.956, 6.79, 20.125], [-6.779, 6.79, 20.125], [-15.132, 4.077, 20.125], [-10.956, 4.077, 20.125], [-6.779, 4.077, 20.125], [-15.132, 5.434, 22.145], [-10.956, 5.434, 22.145], [-6.779, 5.434, 22.145], [-15.132, 8.146, 22.145], [-10.956, 8.146, 22.145], [-6.779, 8.146, 22.145], [-13.044, 6.79, 22.145], [-8.867, 6.79, 22.145], [-17.22, 6.79, 22.145], [-13.044, 4.077, 22.145], [-8.867, 4.077, 22.145], [-17.22, 4.077, 22.145]]}, "run_times": ["search of a film's placings with PET-MAD (120 atoms): 59 s on 16 vCPUs (AMD EPYC).", "r²SCAN+rVV10 relaxation of a slab, 5 runs (48 to 120 atoms): 78 to 181 s each on 16 vCPUs (AMD EPYC, Intel Xeon)."]}